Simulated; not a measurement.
{"formula": "Ba2AgGa", "space_group": "R3m", "property": "optical response and colour of a metal", "method": {"name": "r²SCAN+rVV10", "program": "dft", "known_error": "In our tests on 21 metals, its reflectance near 633 nm missed the measured one by 4 percentage points in the median, but by 19 to 28 in copper, TiN and AuAl₂, and in an earlier test by 38 in VN."}, "notes": ["The spectrum is that of independent particles, without local fields or spin–orbit coupling. The free electrons' damping isn't calculated, but taken as 0.1 eV. The transitions between bands are smeared by 0.1 eV, and their lifetimes, which would smooth peaks and dips, are left out.", "A reflectance is a flat surface's at normal incidence, and the colour is that of its mirror reflection in daylight. They and ε are means over polarisations. The film is free-standing and has that mean ε, and the sunlight is AM1.5G. The sphere is far smaller than the wavelength, and a value for a range is a mean over photon energy.", "r²SCAN+rVV10 puts the filled d bands of Ag too high, so any transitions from them begin too low, in a true metal by some tenths of an eV. These are the figures of the magnetic order that is given, and can change much with that order. The plasma energy and colour can be far off if the moments are false. Local fields would change ε most for light polarised perpendicular to its layers.", "The lowest plasmon is taken as the first energy at which ε₁ rises through zero with an ε₂ under 2, or under 5 if that zero is sharp. The strongest peak of energy loss can lie far higher."], "caution": "The crystal's structure or ground state is in some doubt; see the notes after the results.", "values": {"unscreened_plasma_energy_of_free_electrons_eV": 2.34, "least_unscreened_plasma_energy_over_polarisations_eV": 2.04, "polarisation_of_plasmon_and_onset": "across c", "lowest_plasmon_eV": 7.5, "interband_onset_eV": null, "reflectance_percent": {"450 nm": 46, "550 nm": 59, "633 nm": 62, "650 nm": 62}, "permittivity_at_633_nm": {"ε1": -8.0, "ε2": 9.9}, "interband_ε2": {"0.5 eV": 49, "0.75 eV": 31, "1 eV": 31, "1.25 eV": 26, "1.5 eV": 19, "2 eV": 9.1, "3 eV": 3.4, "5 eV": 3.3}, "plasmonic_quality_−ε1/ε2_at_633_nm": 0.81, "colour_CIELAB": {"L*": 82, "a*": -2, "b*": 13, "C*": 14}, "sunlight_absorbed_by_an_opaque_piece_percent": 42, "daylight_through_a_10_nm_film_percent": 51, "width_of_hyperbolic_range_eV": 0.0, "absorption_of_a_small_sphere_in_water_um2_per_um3": {"400 to 700 nm": 46, "700 to 1350 nm": 6.7}, "mean_interband_ε2_from_800_to_2500_nm": 30}, "structure": {"cell": {"a": 4.729, "c": 24.636}, "sites": [["Ba", "3a", 0, 0, 0], ["Ba", "3a", 0, 0, 0.1685], ["Ag", "3a", 0, 0, 0.4175], ["Ga", "3a", 0, 0, 0.7509]], "relaxed_in": "r²SCAN+rVV10", "starting_structure": "a calculated one from the Alexandria database"}, "ground_state": {"method": "r²SCAN+rVV10", "program": "dft", "energy_above_hull_meV_per_atom": 52, "magnetic_order": "ferromagnetic", "kind_of_order_is_decided_in_this_method": false}, "notes_on_the_results": {"notes": ["The free electrons' plasma energy is 2.34 eV (2.5 across c and 2.0 along c). The plasmon is given for light polarised across c, where the crystal conducts best. That polarisation's ε₁ first rises through zero at 0.83 eV, but with an ε₂ of 32 that is too damped to count as a plasmon. The lowest zero that is sharp, or has little loss, is the plasmon at 7.50 eV. By axis, the lowest plasmons are: 7.50 eV (a zero at 0.83 eV is too damped) across c and 6.31 eV (a zero at 0.87 eV is too damped) along c.", "Up to 8 eV, the mean ε₂ of the transitions between bands has a local peak of 4.7 at 3.9 eV. For light polarised across c, the ε₂ of the transitions between bands is already over 1 at 0.3 eV, the lowest energy that is looked at, so no onset is given. A clear window, in which it stays under 1 just above the plasmon, is looked for only where the plasmon lies under 5 eV.", "At 633 nm, by axis, ε is −10 + 11i across c and −3.5 + 8.2i along c. Depending on the polarisation, it reflects 68% across c and 50% along c, a contrast of 17 points by the unrounded values.", "Between 0.5 and 5 eV, a small sphere of it in water absorbs with its most prominent peak at 2.75 eV, where its cross-section for each volume is 81 μm² per μm³ and ε is −3.0 + 2.7i for the polarisation that absorbs most. The sphere's plasmon needs ε₁ near −3.5 and a small ε₂.", "From 2.62 eV to 3.43 eV, ε₁ is negative for one polarisation and positive for another, and that is the widest of several such stretches. But to count as hyperbolic it has to be larger in size than ε₂ in both, and no such range is 0.05 eV wide. Within that stretch it comes nearest at 2.96 eV, where ε is −1.4 + 2.5i across c and 1.4 + 5.0i along c.", "The remaining notes are on the crystal's structure and ground state.", "The magnetic order is undecided, since no order with opposed spins was tried. DFT often gives a metal weak moments that the real one lacks, so this one's may not be real."]}, "run_times": {"this_property": ["r²SCAN+rVV10 single point with independent-particle optics (4 atoms, 1,372 k-points, 80 bands, k·p interpolation between the k-points, spin-polarised): 63 s on 16 vCPUs (AMD EPYC)."]}}